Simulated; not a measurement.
{"formula": "Gd3YO6", "space_group": "Cmc2_1", "property": "Mössbauer parameters", "of": {"nucleus": "155Gd"}, "method": {"name": "r²SCAN", "program": "dft", "known_error": "In our tests its isomer shifts missed 17 measured ones by 0.02 mm/s on average, of a range of 0.7."}, "notes": ["The parameters are for atoms at rest. Velocities are for the γ ray of 86.5 keV. The coupling is eQVzz, for the ground level's tabulated quadrupole moment Q of +1270 mb (Stone, IAEA, INDC(NDS)-0833, 2021). A site's number counts its element's sites in the structure's order.", "The isomer shift is against a source in SmPd₃, from the density at the nucleus by a straight line that is fitted to the measured shifts of 17 sites. Thirteen of those sites are in closely related silicides, and none is in an oxide. In our tests on three metals, Vzz was 0.4 to 1.6 times the measured one.", "Spin–orbit coupling is left out, which can move the gradients at and beside Gd. In our tests it moved some heavy elements' by next to nothing, and Bi's in Bi₂Se₃ by over half.", "The gradients are those of the magnetic state, whose order, uneven filling of the orbitals or slight distortion can give a site a gradient or an asymmetry that the structure's symmetry forbids.", "The remaining notes are on the crystal's structure and ground state.", "The gap in r²SCAN is typically 20 to 30% too narrow, by our tests.", "r²SCAN can choose the wrong magnetic order, or give one to a crystal that really has none."], "caution": "The crystal's structure or ground state is in some doubt; see the notes after the results.", "values": {"sites": {"Gd1": {"isomer_shift_mm_per_s": 0.55, "quadrupole_coupling_mm_per_s": -4.04, "Vzz_1e21_V_per_m2": -9.17, "asymmetry": 0.34, "Vzz_axis": "at 13° to its shortest bond (to O)"}, "Gd2": {"isomer_shift_mm_per_s": 0.51, "quadrupole_coupling_mm_per_s": 9.78, "Vzz_1e21_V_per_m2": 22.2, "asymmetry": 0.47, "Vzz_axis": "at 65° to its shortest bond (to O)"}}, "mean_isomer_shift_mm_per_s": 0.52}, "structure": {"cell": {"a": 9.054, "b": 11.255, "c": 5.751}, "sites": [["Gd", "4a", 0, 0.1023, 0], ["Gd", "8b", 0.2008, 0.3876, 0.0547], ["Y", "4a", 0, 0.3372, 0.567], ["O", "4a", 0, 0.2774, 0.2086], ["O", "4a", 0, 0.484, 0.8416], ["O", "8b", 0.1609, 0.2411, 0.7661], ["O", "8b", 0.162, 0.0173, 0.273]], "relaxed_in": "r²SCAN", "starting_structure": "a calculated one from the Alexandria database"}, "ground_state": {"method": "r²SCAN", "program": "dft", "energy_above_hull_meV_per_atom": 82, "magnetic_order": "antiferromagnetic", "kind_of_order_is_decided_in_this_method": false}, "notes_on_the_results": {"notes": ["No hyperfine field is given, since in our tests at Eu and Gd its contact part was 3 to 8 times the whole measured field.", "The remaining notes are on the crystal's structure and ground state.", "Another structure of this formula, one from the Materials Project in space group R-3, lies 67 meV per atom below the crystal.", "The magnetic order is undecided, since the lowest states are too close to rank with confidence."]}, "run_times": {"this_property": ["r²SCAN single point with electric field gradients (20 atoms, 128 k-points, spin-polarised): 1.7 min on 16 vCPUs (AMD EPYC)."]}}